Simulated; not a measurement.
{"formula": "Sc4TiRh5", "space_group": "P4/mmm", "property": "electric field gradients and quadrupole couplings", "method": {"name": "r²SCAN", "program": "dft", "known_error": "In our tests on 74 crystals, 83 quadrupole couplings of various elements lay typically 10% from the measured ones, and within 25% four times in five, though small ones can be far off."}, "notes": ["The gradients are for atoms at rest. Vzz is the tensor's principal value of largest size. A coupling is the size of eQVzz/h, for the isotope's tabulated quadrupole moment Q (Stone, IAEA, INDC(NDS)-0833, 2021). A site's number counts its element's sites in the structure's order."], "caution": "Some of these results are doubtful; see the notes after them.", "structure": {"cell": {"a": 3.182, "c": 16.001}, "sites": [["Sc", "2g", 0, 0, 0.1973], ["Sc", "2g", 0, 0, 0.399], ["Ti", "1a", 0, 0, 0], ["Rh", "1d", 0.5, 0.5, 0.5], ["Rh", "2h", 0.5, 0.5, 0.0914], ["Rh", "2h", 0.5, 0.5, 0.2967]], "relaxed_in": "r²SCAN", "starting_structure": "a calculated one from the Alexandria database"}, "values": {"sites": {"Sc1": {"Vzz_1e21_V_per_m2": -0.13, "asymmetry": 0.0, "Vzz_axis": "along c", "isotope": "45Sc", "quadrupole_coupling_size_MHz": 0.676, "highest_NQR_line_MHz": 0.145}, "Sc2": {"Vzz_1e21_V_per_m2": -0.33, "asymmetry": 0.0, "Vzz_axis": "along c", "isotope": "45Sc", "quadrupole_coupling_size_MHz": 1.74, "highest_NQR_line_MHz": 0.374}, "Ti": {"Vzz_1e21_V_per_m2": 0.73, "asymmetry": 0.0, "isotope": "49Ti", "quadrupole_coupling_size_MHz": 4.37, "highest_NQR_line_MHz": 0.937}, "Rh1": {"Vzz_1e21_V_per_m2": 2.05, "asymmetry": 0.0}, "Rh2": {"Vzz_1e21_V_per_m2": -1.93, "asymmetry": 0.0}, "Rh3": {"Vzz_1e21_V_per_m2": 1.85, "asymmetry": 0.0}}}, "ground_state": {"method": "r²SCAN", "program": "dft", "energy_above_hull_meV_per_atom": 13, "magnetic_order": "none"}, "notes_on_the_results": {"notes": ["At Sc1, a coarser mesh of k-points changes the gradient by 13%.", "At Sc2, a coarser mesh of k-points changes the gradient by 9%.", "At Ti, Rh1, Rh2 and Rh3, a coarser mesh of k-points may change the gradient by up to a quarter, or by 0.04 × 10²¹ V/m² where it is small."]}, "run_times": {"this_property": ["r²SCAN single point with electric field gradients (10 atoms, 2,592 k-points): 20 s on 16 vCPUs (AMD EPYC).", "r²SCAN single point with electric field gradients (10 atoms, 1,176 k-points): 25 s on 4 vCPUs (AMD EPYC).", "Together these used 7.0 vCPU-minutes."]}}